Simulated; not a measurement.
{"formula": "Ba5Al5Bi", "space_group": "P-6m2", "property": "relaxed structure and formation energy", "method": {"name": "r²SCAN", "program": "dft", "known_error": "On alloys and other crystals with few anions or none in our tests, it missed measured formation enthalpies by 0.05 eV per atom and volumes by 1.5% on average. Its competing phases and elements may have used any of our builds. Put on one zero, their energies agreed within 0.13 meV per atom in nine of ten, but about one magnetic run in fifty ended in another state."}, "notes": ["A learned potential took the relaxation's first steps, and DFT finished it. No distortion of lower symmetry was looked for, except any that an order of spins or orbitals brings, so the crystal may be unstable against one.", "The values with spin–orbit coupling rest on a further run, with no atom moved. All the others leave it out.", "The hull is built from a list of measured and predicted phases of these elements, in the same method. Most of those were relaxed by a learned potential and then loosely by DFT, which in a few left the potential's cell as it was.", "Without spin–orbit coupling, which lowers free atoms of Tl, Pb, Bi and Po, the cohesive energy is too high.", "A label such as Ba1 counts that element's sites, in the structure's order.", "The formation energy is relative to bcc Ba, fcc Al and rhombohedral Bi.", "Our list of phases has no other structure of this formula, so none was compared."], "caution": "Some of these results are doubtful; see the notes after them.", "values": {"formation_energy_eV_per_atom": -0.518, "energy_above_hull_meV_per_atom": 0, "cohesive_energy_eV_per_atom": 3.28, "band_gap_eV": 0.0, "states_at_fermi_level_per_eV_per_atom": 0.2, "unenhanced_sommerfeld_coefficient_mJ_per_K2_per_mol_of_atoms": 0.47, "density_g_per_cm3": 4.75, "volume_Å3_per_atom": 32.78, "magnetic_order": "none", "formation_energy_with_spin_orbit_eV_per_atom": -0.514, "band_gap_with_spin_orbit_eV": 0.0, "states_at_fermi_level_with_spin_orbit_per_eV_per_atom": 0.2, "dimensions_of_bonding": 3, "is_polar": false, "nearest_neighbours_Å": {"Al–Al": 2.73, "Ba–Al": 3.51, "Ba–Bi": 3.51}, "neighbours": {"Ba1": "3 Bi at 3.51 Å, 2 Al at 3.65 Å and 6 Ba at 4.28 Å", "Ba2": "9 Al (3 at 3.51 and 6 at 3.62 Å), 1 Bi at 3.68 Å and 4 Ba (3 at 3.71 and 1 at 3.93 Å)", "Ba3": "6 Al (3 at 3.59 and 3 at 3.71 Å), 6 Ba (3 at 3.71 and 3 at 4.28 Å) and 3 Bi at 4.28 Å", "Al1": "3 Al at 2.73 Å and 7 Ba (3 at 3.51, 1 at 3.65 and 3 at 3.71 Å)", "Al2": "6 Al (2 at 2.73, 2 at 2.84 and 2 at 3.23 Å) and 6 Ba (2 at 3.59 and 4 at 3.62 Å) [distorted icosahedron]", "Bi": "11 Ba (3 at 3.51, 2 at 3.68 and 6 at 4.28 Å)"}, "lowest_mixture_of_other_formulas": [{"formula": "Ba7Al10", "space_group": "R-3m", "share_of_atoms": 0.625, "formation_energy_eV_per_atom": -0.299, "structure_is_from": "the Materials Project"}, {"formula": "Ba5Bi3", "space_group": "P6_3/mcm", "share_of_atoms": 0.242, "formation_energy_eV_per_atom": -1.145, "structure_is_from": "the Materials Project"}, {"formula": "Ba21Al40", "space_group": "P31m", "share_of_atoms": 0.132, "formation_energy_eV_per_atom": -0.298, "structure_is_from": "the Materials Project"}], "energy_above_that_mixture_meV_per_atom": -14}, "structure": {"cell": {"a": 6.074, "c": 11.286}, "sites": [["Ba", "1a", 0, 0, 0], ["Ba", "2h", "1/3", "2/3", 0.3259], ["Ba", "2i", "2/3", "1/3", 0.2174], ["Al", "2g", 0, 0, 0.3236], ["Al", "3k", 0.8225, 0.1775, 0.5], ["Bi", "1c", "1/3", "2/3", 0]], "relaxed_in": "r²SCAN", "before_relaxation": {"source": "a calculated one, made by putting other elements into a structure from the Materials Project or the Crystallography Open Database and relaxing it with the learned potential PET-OMat", "space_group": "P-6m2", "cell": {"a": 6.131, "c": 11.221}, "sites": [["Ba", "1a", 0, 0, 0], ["Ba", "2h", "1/3", "2/3", 0.33], ["Ba", "2i", "2/3", "1/3", 0.2135], ["Al", "2g", 0, 0, 0.3208], ["Al", "3k", 0.8239, 0.1761, 0.5], ["Bi", "1c", "1/3", "2/3", 0]]}}, "notes_on_the_results": {"notes": ["The states at the Fermi level are averaged over about 0.1 eV. Its bands overlap so little that this average may be what gives it most of them, so they and the Sommerfeld coefficient are only rough.", "The relaxed crystal is itself among the listed phases, one built by analogy with a form of Ba₅Al₅Sn.", "No moments survive from a start with parallel spins.", "It has no gap, as the valence and conduction bands overlap, by at least 0.13 eV.", "With spin–orbit coupling it has no gap, as the valence and conduction bands overlap by at least 0.14 eV. Without it there is none, as they overlap by at least 0.13 eV. The two overlaps come from different k-points, so a change in them needn't all be the coupling's.", "Its bands, in r²SCAN, touch or overlap only slightly, and that functional can close a real gap."]}, "run_times": {"relaxation_and_ground_state": ["The learned potential PET-MAD, first guess at the structure, which DFT may not use (11 atoms): 9 s on 4 vCPUs (Intel Xeon).", "r²SCAN single point, 4 runs (11 atoms): from 15 s (144 k-points, light settings) to 26 s (144 k-points, spin-polarised, light settings) on 4 vCPUs (AMD EPYC), summing to 78 s.", "r²SCAN relaxation (11 atoms, 144 k-points, 5 steps): 11 s on 16 vCPUs (AMD EPYC).", "r²SCAN single point with band energies, 2 runs (11 atoms, 196 k-points): 16 s (bands at 86 k-points) and 17 s (bands at 192 k-points) on 16 vCPUs (AMD EPYC).", "r²SCAN single point with band energies (11 atoms, 196 k-points, bands at 23 k-points): 23 s on 4 vCPUs (AMD EPYC).", "r²SCAN single point with density of states (11 atoms, 75 k-points, 600-point k-mesh for the density of states): 21 s on 4 vCPUs (AMD EPYC).", "r²SCAN+SOC single point with density of states (11 atoms, 75 k-points, 600-point k-mesh for the density of states): 26 s on 16 vCPUs (AMD EPYC).", "r²SCAN+SOC single point with band energies (11 atoms, 75 k-points, bands at 11 k-points): 13 s on 16 vCPUs (AMD EPYC).", "Together these used 31 vCPU-minutes."]}}